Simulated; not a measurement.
{"material": "amorphous SiO₂/largely crystalline HfO₂ with an oxide layer of 75% In and 25% Ho", "family": "dipole layers between amorphous silica and largely crystalline hafnia", "design": {"dopant": "Ho", "codopant": "In", "share": 75}, "added_cations_1e14_per_cm2": {"Ho": 1.81, "In": 5.44}, "method": "Learned potentials made this structure. NEP89 quenched the two films, and PET-MAD relaxed them, and then, with every mass set to 25 u, melted the middle of the stack at 5000 K, held it at 3200 K for 4.5 ps, cooled it to 1400 K in 9 ps and then to 100 K, and relaxed it. r²SCAN in our DFT code at 500 eV (PAW, Γ point, dipole correction) then relaxed it for up to 12 steps, towards 0.12 eV/Å. Atoms tagged 0 stayed where the potentials put them, and those tagged 2 moved as one body. The undoped stacks' and crystalline oxides' values were calculated beforehand in our DFT code, with the same PAW files. A threshold shift is the vacuum step of a blank, which is the same stack with a layer of HfO₂, less this stack's. The learned potential is poor for open 4f shells, so it melted Y in place of Ho, and only the DFT relaxation tells the two apart. There Ho is trivalent, with its 4f electrons held in the core, so their levels are left out of the gap.", "check_against_measurements": "This method missed its check: for six elements, differences between mean shifts were 0.32 V off, where 0.25 was allowed and predicting no change gives 0.44. That supports a large change's direction, and not its size. The other quantities are unchecked. No measured shift was compared for Ho. No measured shift was compared for In.", "limits": "There is no silicon channel, gate metal or fixed charge, and the layer was put at the interface by hand. The potentials have no explicit long-range electrostatics. PET-MAD's energies favour large dipoles more than r²SCAN's do, so it probably exaggerates differences between layers. The slab's free faces can set its gap. The melt's height is fixed by an assumed volume for each oxide, which the added thickness mostly repeats.", "note": "This is one small glass. Its step scatters from glass to glass by 0.6 to 1.2 V, depending on the layer, so only the mean of many is a prediction. A state's shares are as our DFT code divides it among the atoms, and another division would give other shares.", "caution": "Some of these results are doubtful; see the notes after them.", "zero_of_the_shifts": "The blank only adds HfO₂ to HfO₂, which should shift nothing, yet its vacuum step lies 0.26 ± 0.05 V from that of the stack with no layer, for an unknown cause. So the zero of these shifts is unsure by about that much, and those from the blank were mostly more negative than the measured ones. This layer's mean shift is negative from the blank and positive from the stack with no layer, so the calculation doesn't show which way it moves a threshold.", "threshold_shift_of_all_cells_V": {"mean": -0.193, "standard_error": 0.067, "cells": 126, "mean_from_the_stack_with_no_layer": 0.059}, "r2SCAN": {"vacuum_step_hafnia_less_silica_eV": -1.251, "slab_gap_eV": 2.936, "highest_filled_state_shares": {"O": 0.95, "Si": 0.0, "Hf": 0.04, "In": 0.01, "Ho": 0.0}, "lowest_empty_state_shares": {"O": 0.54, "Si": 0.03, "Hf": 0.03, "In": 0.39, "Ho": 0.01}, "threshold_shift_V": -0.429, "largest_force_left_eV_per_angstrom": 1.301, "dopants": {"Ho": {"effective_coordination_number": 6.04, "oxygen_bond_angstrom": 2.269, "share_of_its_oxygens_on_Si": 0.46, "share_of_its_oxygens_on_Hf": 0.62}, "In": {"effective_coordination_number": 4.59, "oxygen_bond_angstrom": 2.133, "share_of_its_oxygens_on_Si": 0.5, "share_of_its_oxygens_on_Hf": 0.5}}, "Si_O_Si_bridges": 41, "oxygens_on_one_Si": 14, "O_O_bonds": 0}, "structure_from_the_learned_potentials": {"cell_angstrom": [10.5, 10.5, 29.0], "elements": "O O Si O O Si O Si Si O O O Si O O O O O O O O O O Si O O O O O Si Si O Si Si O O O O Si O O O O Si Si O Si Si Si O O Si Si O Si O O O Si O O O Si O Si O O Si O O O Si O O Hf O O O Hf O Hf O O O O O O Hf O O Hf O O O O O Hf O Hf O Hf O Hf O Hf Hf O Hf Hf Hf O Hf O O Hf O O Hf O Hf O Hf O O O O O O O O Hf Hf O Hf O O O O Hf O Hf O O O In In O In O O O O O O O O O O Ho In O Ho In In", "tags": "10111001000001111011110001100110010111100010001010000010110100100001101012122121121112211211112112221122221222212121212211221221111211122221121211111111111111111111", "positions_angstrom": [[7.062, 7.936, 11.523], [4.267, 9.809, 8.719], [3.214, 1.036, 11.662], [2.056, 0.555, 12.695], [0.256, 10.442, 10.281], [1.011, 0.326, 6.672], [6.202, 9.382, 6.798], [8.201, 0.69, 12.117], [4.406, 6.244, 7.14], [1.91, 1.123, 5.57], [3.037, 5.492, 7.531], [6.726, 3.792, 5.111], [10.164, 8.204, 6.559], [0.898, 6.171, 10.046], [9.532, 0.38, 13.128], [4.624, 7.905, 10.797], [7.842, 5.381, 13.956], [7.624, 4.59, 7.529], [2.377, 9.141, 10.227], [0.185, 0.788, 20.164], [4.038, 1.952, 12.775], [2.537, 1.275, 10.181], [8.337, 10.475, 7.789], [10.288, 6.881, 9.1], [7.386, 8.302, 8.837], [1.644, 3.863, 9.199], [8.254, 10.049, 10.916], [5.408, 3.419, 7.392], [9.9, 5.67, 8.094], [3.995, 9.257, 10.218], [5.57, 7.86, 12.147], [10.489, 1.35, 7.377], [3.357, 1.663, 6.097], [0.719, 4.548, 10.348], [8.288, 2.269, 6.457], [9.601, 4.19, 10.364], [1.261, 4.269, 11.837], [5.79, 0.191, 15.776], [8.016, 8.506, 10.366], [9.252, 4.658, 5.607], [2.946, 2.609, 7.378], [0.332, 9.541, 5.946], [4.4, 10.458, 11.258], [2.288, 4.052, 7.706], [7.985, 3.82, 6.139], [8.599, 2.178, 9.093], [8.31, 3.204, 10.265], [4.647, 9.438, 7.178], [1.663, 10.492, 9.534], [0.233, 6.815, 5.924], [1.908, 10.267, 7.896], [6.268, 4.406, 8.382], [8.918, 1.454, 7.695], [4.84, 5.424, 5.774], [6.374, 6.026, 14.154], [10.433, 8.205, 8.173], [8.856, 7.929, 16.537], [6.85, 3.929, 9.853], [7.622, 9.087, 7.452], [9.302, 7.511, 10.276], [4.16, 0.255, 6.325], [5.475, 5.844, 8.349], [10.072, 0.635, 14.741], [4.175, 7.852, 6.931], [10.364, 5.351, 6.562], [8.543, 8.26, 6.399], [1.026, 4.237, 6.705], [3.876, 5.098, 15.24], [5.131, 8.856, 13.311], [4.233, 2.712, 5.181], [8.229, 2.229, 11.562], [5.255, 3.833, 5.796], [0.342, 2.037, 14.843], [6.634, 0.682, 23.829], [1.743, 2.269, 19.773], [6.637, 4.181, 23.839], [1.383, 0.68, 23.83], [0.058, 5.885, 18.285], [2.678, 9.422, 23.46], [0.608, 9.886, 14.764], [9.476, 4.054, 18.577], [9.404, 2.43, 22.07], [3.249, 0.765, 15.696], [0.155, 5.683, 14.978], [6.031, 0.601, 20.102], [9.075, 7.682, 23.882], [6.682, 5.928, 21.877], [6.684, 2.509, 19.726], [8.543, 4.782, 16.958], [6.679, 9.431, 21.872], [6.674, 5.911, 19.732], [2.828, 0.627, 20.262], [9.078, 0.433, 16.075], [5.558, 7.678, 20.187], [6.683, 2.438, 21.875], [0.814, 7.775, 12.977], [8.758, 6.088, 15.568], [1.431, 5.926, 21.877], [2.681, 2.425, 23.463], [6.635, 7.683, 23.831], [6.86, 9.231, 19.695], [8.592, 9.751, 18.76], [7.93, 9.428, 23.456], [4.151, 9.424, 22.07], [0.017, 0.679, 22.356], [7.931, 2.428, 23.46], [8.345, 2.168, 18.67], [7.931, 5.928, 23.462], [2.679, 5.923, 23.465], [0.016, 7.678, 22.356], [3.824, 7.676, 23.887], [4.07, 3.983, 18.37], [3.829, 4.174, 23.889], [3.512, 3.892, 16.289], [5.265, 7.676, 22.359], [8.022, 7.342, 19.273], [4.153, 5.926, 22.077], [9.716, 0.847, 18.135], [1.382, 7.675, 23.832], [0.02, 4.179, 22.36], [5.908, 9.233, 17.911], [1.884, 9.504, 19.813], [9.075, 0.676, 23.881], [9.402, 9.43, 22.064], [5.405, 4.088, 20.198], [3.823, 0.67, 23.883], [1.433, 2.435, 21.876], [0.276, 7.78, 20.17], [0.225, 4.212, 20.249], [0.367, 2.559, 18.125], [4.486, 0.738, 17.365], [5.27, 4.178, 22.364], [2.764, 5.666, 18.125], [1.577, 5.892, 19.783], [2.768, 4.732, 14.084], [4.156, 2.428, 22.076], [1.429, 9.426, 21.873], [9.079, 4.177, 23.883], [5.265, 0.676, 22.357], [7.929, 4.335, 19.817], [9.858, 8.007, 18.333], [1.386, 4.178, 23.838], [1.158, 7.844, 17.088], [9.403, 5.928, 22.073], [5.16, 0.338, 13.766], [1.251, 5.872, 13.08], [5.432, 4.927, 14.887], [0.664, 9.571, 12.175], [2.79, 7.664, 19.805], [5.438, 5.687, 18.183], [7.036, 0.559, 13.155], [6.804, 7.233, 15.212], [0.618, 9.862, 18.147], [2.743, 4.076, 19.946], [3.117, 2.124, 18.209], [5.572, 2.437, 18.046], [5.531, 6.389, 12.827], [3.284, 9.654, 17.938], [2.382, 2.401, 14.392], [1.528, 5.969, 16.458], [3.512, 6.586, 15.812], [4.163, 7.511, 18.084], [1.85, 9.65, 16.327], [7.226, 9.219, 16.145]]}, "structure_after_r2SCAN": {"cell_angstrom": [10.5, 10.5, 29.0], "elements": "O O Si O O Si O Si Si O O O Si O O O O O O O O O O Si O O O O O Si Si O Si Si O O O O Si O O O O Si Si O Si Si Si O O Si Si O Si O O O Si O O O Si O Si O O Si O O O Si O O Hf O O O Hf O Hf O O O O O O Hf O O Hf O O O O O Hf O Hf O Hf O Hf O Hf Hf O Hf Hf Hf O Hf O O Hf O O Hf O Hf O Hf O O O O O O O O Hf Hf O Hf O O O O Hf O Hf O O O In In O In O O O O O O O O O O Ho In O Ho In In", "tags": "10111001000001111011110001100110010111100010001010000010110100100001101012122121121112211211112112221122221222212121212211221221111211122221121211111111111111111111", "positions_angstrom": [[7.178, 7.701, 11.494], [4.267, 9.809, 8.719], [3.043, 0.938, 11.656], [1.857, 0.352, 12.59], [0.192, 10.136, 10.287], [1.011, 0.326, 6.672], [6.202, 9.382, 6.798], [7.931, 0.63, 11.993], [4.406, 6.244, 7.14], [1.91, 1.123, 5.57], [3.037, 5.492, 7.531], [6.726, 3.792, 5.111], [10.164, 8.204, 6.559], [0.862, 6.13, 10.064], [9.246, 0.21, 12.9], [4.75, 7.905, 10.649], [7.367, 4.376, 13.179], [7.624, 4.59, 7.529], [2.372, 8.96, 10.121], [-0.148, -0.339, 19.556], [3.774, 1.824, 12.784], [2.428, 1.122, 10.151], [8.337, 10.475, 7.789], [10.288, 6.881, 9.1], [7.386, 8.302, 8.837], [1.586, 3.815, 9.141], [7.992, 10.03, 10.761], [5.408, 3.419, 7.392], [9.9, 5.67, 8.094], [3.974, 9.198, 10.182], [5.643, 7.557, 11.954], [10.489, 1.35, 7.377], [3.357, 1.663, 6.097], [0.641, 4.475, 10.26], [8.288, 2.269, 6.457], [9.519, 4.192, 10.343], [1.248, 4.114, 11.678], [5.665, -0.583, 15.615], [7.995, 8.467, 10.338], [9.252, 4.658, 5.607], [2.946, 2.609, 7.378], [0.332, 9.541, 5.946], [4.231, 10.296, 11.368], [2.288, 4.052, 7.706], [7.985, 3.82, 6.139], [8.599, 2.178, 9.093], [8.238, 3.182, 10.27], [4.647, 9.438, 7.178], [1.589, 10.319, 9.526], [0.233, 6.815, 5.924], [1.908, 10.267, 7.896], [6.268, 4.406, 8.382], [8.918, 1.454, 7.695], [4.84, 5.424, 5.774], [5.926, 5.061, 13.326], [10.433, 8.205, 8.173], [8.249, 6.919, 15.879], [6.8, 3.914, 9.844], [7.622, 9.087, 7.452], [9.37, 7.566, 10.31], [4.16, 0.255, 6.325], [5.475, 5.844, 8.349], [9.79, 0.35, 14.466], [4.175, 7.852, 6.931], [10.364, 5.351, 6.562], [8.543, 8.26, 6.399], [1.026, 4.237, 6.705], [3.571, 4.378, 14.837], [5.388, 8.384, 13.331], [4.233, 2.712, 5.181], [8.086, 2.173, 11.51], [5.255, 3.833, 5.796], [0.098, 1.71, 14.674], [6.172, -0.397, 23.169], [1.361, 1.235, 19.125], [6.175, 3.102, 23.179], [0.921, -0.399, 23.17], [-0.412, 4.83, 17.584], [2.216, 8.343, 22.801], [0.289, 9.55, 14.339], [9.046, 2.954, 17.89], [8.942, 1.35, 21.41], [3.165, -0.275, 15.14], [-0.465, 5.176, 14.223], [5.506, -0.488, 19.281], [8.613, 6.602, 23.222], [6.22, 4.849, 21.217], [6.283, 1.469, 19.11], [8.197, 3.628, 16.2], [6.217, 8.352, 21.212], [6.234, 4.871, 19.104], [2.471, -0.44, 19.486], [8.808, -0.022, 15.684], [5.081, 6.598, 19.57], [6.221, 1.359, 21.215], [1.636, 7.662, 13.127], [8.202, 5.05, 14.896], [0.969, 4.847, 21.217], [2.219, 1.346, 22.803], [6.173, 6.604, 23.171], [6.411, 8.121, 19.026], [8.148, 8.683, 18.175], [7.468, 8.349, 22.796], [3.689, 8.345, 21.41], [-0.445, -0.4, 21.696], [7.469, 1.348, 22.8], [7.991, 1.091, 18.238], [7.469, 4.849, 22.802], [2.217, 4.844, 22.805], [-0.446, 6.599, 21.696], [3.362, 6.596, 23.228], [3.702, 2.986, 17.806], [3.367, 3.095, 23.229], [3.592, 3.004, 15.743], [4.803, 6.597, 21.7], [7.55, 6.295, 18.609], [3.691, 4.847, 21.417], [9.321, -0.24, 17.618], [0.92, 6.596, 23.172], [-0.442, 3.1, 21.7], [5.397, 8.012, 17.298], [1.41, 8.455, 19.13], [8.613, -0.403, 23.221], [8.94, 8.351, 21.404], [4.98, 3.048, 19.59], [3.361, -0.409, 23.223], [0.971, 1.356, 21.216], [-0.232, 6.685, 19.481], [-0.253, 3.189, 19.589], [-0.013, 1.491, 17.578], [4.175, -0.347, 17.043], [4.808, 3.099, 21.704], [2.253, 4.559, 17.439], [1.084, 4.839, 19.125], [2.013, 4.145, 14.216], [3.694, 1.349, 21.416], [0.967, 8.347, 21.214], [8.617, 3.098, 23.223], [4.803, -0.403, 21.698], [7.479, 3.312, 19.082], [9.38, 6.979, 17.61], [0.924, 3.099, 23.178], [0.655, 6.779, 16.264], [8.941, 4.849, 21.413], [4.94, -0.034, 13.688], [1.072, 5.696, 12.878], [4.728, 4.069, 13.736], [0.618, 9.245, 12.184], [2.274, 6.586, 19.163], [5.001, 4.655, 17.581], [6.673, 0.512, 12.912], [6.281, 6.006, 14.642], [0.158, 8.72, 17.473], [2.309, 3.042, 19.35], [2.695, 1.152, 17.479], [5.172, 1.465, 17.484], [5.346, 5.988, 12.115], [2.794, 8.566, 17.279], [2.201, 1.678, 14.47], [0.934, 4.836, 15.823], [3.455, 5.871, 15.432], [3.699, 6.454, 17.503], [1.605, 8.445, 15.487], [6.383, 7.951, 15.363]]}, "notes_on_the_results": {"known_limit": "Where our DFT code holds a lanthanide's 4f shell in the core, it uses pslibrary's PAW files with an added f projector. That projector was set by agreement with VASP, so a repeat in VASP isn't wholly independent. "}, "run_times": ["melt and quench of 2 cells with the learned potential PET-MAD, 64 runs (164 atoms): 1,989 to 6,169 s each on 4 vCPUs (AMD EPYC, Intel Xeon).", "r²SCAN relaxation in our DFT code, 128 runs (164 atoms): 141 to 1,187 s each on 16 vCPUs (AMD EPYC, Intel Xeon).", "HSE06 single point in our DFT code, 4 runs (164 atoms): 423 to 1,317 s each on 16 vCPUs (AMD EPYC, Intel Xeon)."]}